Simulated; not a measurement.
{"formula": "Nb3I7Br", "space_group": "Cm", "property": "magnetic ground state among collinear orders", "method": {"name": "r²SCAN+rVV10", "program": "dft", "known_error": "On insulators without a U in our tests, it told rightly whether a magnet has a net moment or is an antiferromagnet in 124 of 135, missed measured ordered moments by 0.4 μB on average, and gave an order to 9 of 22 that really have none. Its competing phases and elements may have used any of our builds. Put on one zero, their energies agreed within 0.13 meV per atom in nine of ten, but about one magnetic run in fifty ended in another state."}, "notes": ["The moments are spins alone, and a site's is that within a sphere whose radius is about 0.4 of its atom's shortest bond.", "A label such as Nb1 counts that element's sites, in the structure's order.", "The values with spin–orbit coupling rest on a further run, with no atom moved and the spins started along c. All the others leave it out."], "caution": "Some of these results are doubtful; see the notes after them.", "structure": {"cell": {"a": 13.133, "b": 7.582, "c": 9.521, "beta": 132.93}, "sites": [["Nb", "2a", 0, 0, 0], ["Nb", "4b", 0.1951, 0.1947, 0.0014], ["I", "2a", 0.4313, 0, 0.275], ["I", "2a", 0.5173, 0, 0.781], ["I", "2a", 0.9, 0, 0.21], ["I", "4b", 0.1807, 0.2499, 0.2735], ["I", "4b", 0.2698, 0.2455, 0.7761], ["Br", "2a", -0.0072, 0, 0.7212]], "relaxed_in": "r²SCAN+rVV10", "starting_structure": "a calculated one from the Alexandria database"}, "values": {"magnetic_order": "antiferromagnetic", "kind_of_order_is_decided_in_this_method": true, "net_moment_μB_per_formula_unit": 0.0, "site_moments_μB": {"Nb1": [0.22, -0.22], "Nb2": [0.16, -0.16]}, "with_spin_orbit": {"sizes_of_spin_moments_μB": {"Nb": 0.18}}, "without_it_on_the_same_k_points": {"sizes_of_spin_moments_μB": {"Nb": 0.18}}, "list_of_orders": [{"order": "the ground state's order (spins opposed in none of the Nb2–Nb2 pairs at 4.63 Å, none of the Nb1–Nb2 pairs at 4.63 Å and all of the Nb2–Nb2 pairs at 7.02 Å)", "energy_meV_per_magnetic_atom": -1.1}, {"order": "parallel spins", "energy_meV_per_magnetic_atom": 0}, {"order": "spins opposed in none of the Nb2–Nb2 pairs at 4.63 Å, all of the Nb1–Nb2 pairs at 4.63 Å and all of the Nb2–Nb2 pairs at 7.02 Å", "energy_meV_per_magnetic_atom": 0.5}]}, "ground_state": {"method": "r²SCAN+rVV10", "program": "dft", "energy_above_hull_meV_per_atom": 17}, "notes_on_the_results": {"notes": ["By their coarse meshes of k-points, the list's energies can be several meV off.", "Spins are parallel out to 6.62 Å, and opposed in all of the Nb2–Nb2 pairs at 7.02 Å and in none of the Nb1–Nb1 pairs at 7.58 Å. The spins form alternating (001) layers, 7.0 Å apart.", "This is the lowest state found from 18 collinear starts. The list's distances and energies, per Nb, are from rougher runs with fewer k-points, on the structure relaxed from parallel spins. With the two compared states relaxed and with the full k-points, this state lies 1.1 meV per Nb below parallel spins. The list leaves out further states, from +1.1 up.", "In r²SCAN+rVV10, a gap as narrow as this crystal's is often half the real one, or less."]}}